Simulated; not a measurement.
{"formula": "InSe", "space_group": "C2/m", "property": "point defect", "of": {"defect": "As on Se's site"}, "method": {"name": "DD-RSH-CAM supercell at one k-point, with the atoms held where r²SCAN+rVV10 left them after a search in PBEsol, and corrected for its size", "program": "VASP 6.6.1, with our DFT code for the band gap and the permittivities, and pydefect 0.10.1 for the correction", "known_error": "Four deep acceptors' levels were 0.4 to 1.2 eV deeper than measured."}, "notes": ["Charges from +3 to −1 were calculated, in a supercell of 48 atoms whose images lie 11.1 Å apart. There, at one mean-value k-point, away from Γ, VASP relaxed 15 defect structures with PBEsol, and then, with r²SCAN+rVV10, the best at each charge that the defect held. A relaxation stops, often at its first step in the second functional, once it is predicted to gain under 4 meV more in the first or 8 meV in the second, and that gain is counted. One that runs out of steps may have up to 50 meV left. The size correction (after Kumagai and Oba) uses a static permittivity of 11 to 20 by axis.", "Only the nearest neighbours are listed, so longer bonds may be left out.", "The remaining notes are on the crystal's structure and ground state.", "The gap in r²SCAN+rVV10 is typically 20 to 30% too narrow, by our tests."], "caution": "The crystal's structure or ground state is in some doubt; see the notes after the results.", "values": {"host_band_gap_eV": 1.68, "stable_charges": [1, -1], "transition_levels": [{"charges": "+1/-1", "above_valence_band_eV": 0.39, "below_conduction_band_eV": 1.29}]}, "structure": {"cell": {"a": 11.752, "b": 4.106, "c": 4.711, "beta": 110.35}, "sites": [["In", "4i", 0.1131, 0, 0.4644], ["Se", "4i", 0.3424, 0, 0.8506]], "relaxed_in": "r²SCAN+rVV10", "starting_structure": "a calculated one from the Materials Project"}, "ground_state": {"method": "r²SCAN+rVV10", "program": "our DFT code", "energy_above_hull_meV_per_atom": 14, "magnetic_order": "none"}, "notes_on_the_results": {"notes": ["VASP then ran DD-RSH-CAM on five of the defect's structures and on the perfect cell, with the atoms held. Those are the states that were stable in r²SCAN or might become so, and the hybrid hasn't tested any other charge. The valence-band top is the perfect cell's highest level, moved by r²SCAN's step from its k-point to the true top, and the gap of 1.7 eV is DD-RSH-CAM's by our DFT code. DD-RSH-CAM's share of exact exchange falls from 100% at short range to 10% at long range, which is the inverse of the crystal's electronic permittivity, and is half way between at 0.4 Å.", "As the Fermi level rises through the gap, the defect's charge goes from +1 to −1. (+1/−1) lies 0.39 eV above the valence-band top and 1.29 eV below the conduction-band bottom. It takes more than one electron at once (negative U), and there the charge 0 lies 0.27 eV higher.", "Counting from the valence-band top, the study from r²SCAN+rVV10's energies, in HSE06's gap of 1.6 eV, has (+1/−1) at 0.24 eV. That puts (+1/−1) 1.34 eV below HSE06's conduction-band bottom.", "At a charge of −1, it has 3 In at 2.65 Å, where Se had 3 In at 2.68 Å. At a charge of +1, it has 1 Se at 2.45 Å and 2 In at 2.67 Å, where Se had 3 In at 2.68 Å (of which 1 In is now 4.00 Å away), and lies 0.7 Å off the site.", "The remaining notes are on the crystal's structure and ground state.", "The crystal lies 14 meV per atom above another structure of this formula, one from the Materials Project in space group R3m."]}, "run_times": {"this_property": ["Our DFT code, r²SCAN DFPT permittivity and Born charges with their ground state (4 atoms, 147 k-points, 784-point k-mesh for the density and further k-points of its own for the field's response): 30 s on 16 vCPUs (AMD EPYC).", "Our DFT code, RPA@r²SCAN dielectric matrix at one q-point with its ground state (4 atoms, 6 k-points, 957 empty bands, 150 eV screening cutoff): 9 s on 16 vCPUs (AMD EPYC).", "Our DFT code, DD-RSH-CAM single point (4 atoms, 147 k-points): 39 s on 16 vCPUs (AMD EPYC).", "Our DFT code, DD-RSH-CAM's screened stand-in single point with band energies (4 atoms, 147 k-points, bands at 8 k-points): 98 s on 16 vCPUs (AMD EPYC).", "Our DFT code, r²SCAN single point, 2 runs (4 atoms): 6 s (100 k-points) and 10 s (360 k-points) on 4 vCPUs (AMD EPYC).", "Our DFT code, r²SCAN single point with band energies, 5 runs (4 atoms): from 6 s (100 k-points, bands at 11 k-points) to 10 s (100 k-points, bands at 156 k-points) on 4 vCPUs (AMD EPYC), summing to 38 s.", "Our DFT code, HSE06 single point with band energies (4 atoms, 147 k-points, bands at 8 k-points): 80 s on 16 vCPUs (AMD EPYC).", "Our DFT code, r²SCAN DFPT Γ-point phonons, permittivity and Born charges with their ground state (4 atoms, 147 k-points, 784-point k-mesh for the density and further k-points of its own for the field's response): 34 s on 16 vCPUs (AMD EPYC).", "pydefect, finite-size charge corrections, 32 runs: 1 to 3 s each on 4 vCPUs (AMD EPYC), summing to 70 s.", "Its runs, timed or not, include those on the perfect crystal, and the semilocal search for the defect's structures."]}}